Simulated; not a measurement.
{"formula": "Ru2FeSi", "space_group": "Fm-3m", "property": "magnetic ground state among collinear orders", "method": {"name": "r²SCAN", "program": "dft", "known_error": "On metals of V to Ni other than oxides and halides in our tests, it told rightly whether a magnet has a net moment or is an antiferromagnet in 82 of 96, made strong magnets' net moments 14% too large on average, and gave moments to 13 of 22 that have no magnetic order."}, "notes": ["The moments are spins alone, and a site's is that within a sphere whose radius is about 0.4 of its atom's shortest bond.", "The polarisation is averaged over about 0.1 eV.", "Moments that are too large can reverse the polarisation's sign, as they do in iron.", "In our tests r²SCAN made most magnetic metals' net moments too large, a few by over half. A weak moment can be several times too large, and even a large one may not be real."], "caution": "Some of these results are doubtful; see the notes after them.", "structure": {"cell": {"a": 5.872}, "sites": [["Ru", "8c", 0.25, 0.25, 0.25], ["Fe", "4a", 0, 0, 0], ["Si", "4b", 0.5, 0.5, 0.5]], "relaxed_in": "r²SCAN", "starting_structure": "a calculated one from the Materials Project"}, "values": {"magnetic_order": "ferromagnetic", "kind_of_order_is_decided_in_this_method": true, "net_moment_μB_per_formula_unit": 4.08, "magnetisation_T": 0.94, "site_moments_μB": {"Ru": 0.44, "Fe": 3.21}, "spin_polarisation_at_fermi_level_percent": 80, "list_of_orders": [{"order": "parallel spins", "energy_meV_per_magnetic_atom": 0}, {"order": "spins opposed in 1/4 of the Fe–Fe pairs at 4.15 Å and half at 5.87 Å", "energy_meV_per_magnetic_atom": 45}, {"order": "spins opposed in half of the Fe–Fe pairs at 4.15 Å and all at 5.87 Å", "energy_meV_per_magnetic_atom": 101}, {"order": "spins opposed in 2/3 of the Fe–Fe pairs at 4.15 Å and 1/3 at 5.87 Å", "energy_meV_per_magnetic_atom": 154}]}, "measured": ["Measured: ordered moment 3.7 μB (Heusler, L21/B2, for Fe, 4.2 K)."], "ground_state": {"method": "r²SCAN", "program": "dft", "energy_above_hull_meV_per_atom": 0}, "notes_on_the_results": {"notes": ["By their coarse meshes of k-points, the list's energies can be several meV off.", "This is the lowest state found from seven collinear starts. The list's distances and energies, per Fe, are from rougher runs with fewer k-points, on the structure relaxed from parallel spins. With the two compared states relaxed and with the full k-points, the best other state of short period lies 107 meV per Fe higher. An order that turns over less often, as with two layers up and two down, lies closer to parallel spins, at +48 meV per Fe with the full k-points, but isn't counted as the best other state. The list leaves out further states, from +156 up."]}}